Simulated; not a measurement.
{"formula": "Cu3VPO8", "space_group": "P-1", "property": "random alloy", "of": {"alloy": "Cu3(V1-xPx)2O8", "x": 0.5}, "method": {"name": "r²SCAN on a special quasirandom cell of 104 atoms, at 0 K and without the entropy of mixing; the gap is HSE06's without spin–orbit coupling, from that cell's highest filled level to its lowest empty one", "program": "The DFT code, and icet 4.0 for the arrangement", "known_error": "In our tests on nine magnetic oxides of copper, HSE06's gap was always wider than the measured one, by 1.4 eV on average."}, "notes": ["The gap is that of one small arrangement, whose outermost levels may lie on a few atoms, so it can differ in a larger cell.", "In our tests two codes' mixing energies differed by up to 1.3 meV per atom, which here would be 0.03 eV in the interaction parameter.", "Without a U, r²SCAN's gap in a compound with moments on an open d shell can be several times too narrow, or missing.", "r²SCAN can choose the wrong magnetic order for an end member, or give one to a crystal that really has none.", "The distances are means over each shared site's 4 nearest atoms.", "Our list of phases has no other structure of this formula, so none was compared."], "structure": {"cell": {"a": 4.973, "b": 5.386, "c": 6.332, "alpha": 71.06, "beta": 87.55, "gamma": 68.66}, "sites": [["Cu", "1a", 0, 0, 0], ["Cu", "2i", 0.2649, 0.2014, 0.3247], [{"V": 0.5, "P": 0.5}, "2i", 0.3624, 0.3428, 0.7828], ["O", "2i", 0.1461, 0.6544, 0.6526], ["O", "2i", 0.2256, 0.213, 0.0191], ["O", "2i", 0.3224, 0.6534, 0.1677], ["O", "2i", 0.3782, 0.1377, 0.6314]], "relaxed_in": "r²SCAN", "starting_structure": "one between the relaxed Cu3V2O8 and Cu3(PO4)2, both begun in the structure of Cu3V2O8, which is a measured one from the Crystallography Open Database"}, "values": {"band_gap_eV": 3.39, "mixing_energy_meV_per_atom": 5.4, "interaction_parameter_eV_per_shared_site": 0.14, "formation_energy_eV_per_atom": -1.683, "net_spin_moment_μB_per_atom": 0.0, "mean_sizes_of_spin_moments_in_atomic_spheres_μB": {"Cu": 0.68, "O": 0.05}, "density_g_per_cm3": 4.47, "volume_Å3_per_atom": 11.45, "volume_above_vegards_law_percent": 0.0, "mean_nearest_neighbour_distances_Å": {"V–O": 1.72, "P–O": 1.55}}, "ground_state": {"method": "r²SCAN", "program": "dft", "energy_above_hull_meV_per_atom": 9}, "notes_on_the_results": {"notes": ["Among measured and predicted phases the hull is of Cu3(PO4)2 (P-1), Cu2V2O7 (C2/c) and CuO (C2/c), and lies 4 meV per atom below the end members in this structure, from which the mixing energy is taken.", "The cell's spins were started in the antiferromagnetic order that was found for Cu3V2O8. No other start was tried, so a lower state may exist, and a real alloy's spins may be disordered. The mixing energy is taken from each end member's own lowest state, which for Cu3(PO4)2 is antiferromagnetic.", "The structure is the supercell's average, in Cu3V2O8's symmetry, and the atoms lie up to 0.18 Å from its sites. A learned potential took the relaxation's first steps, and DFT finished it.", "The formation energy is relative to fcc Cu, black P (measured enthalpies usually start from red P or else from white P, which lies higher), bcc V and O₂ molecules."]}, "run_times": {"this_property": ["r²SCAN single point, 8 runs (13 atoms): from 12 s (120 k-points, light settings) to 38 s (60 k-points, spin-polarised) on 4 vCPUs, summing to 3.2 min.", "r²SCAN single point, 58 runs (spin-polarised): from 6 s (13 atoms, 120 k-points, light settings) to 6.8 min (104 atoms, 36 k-points) on 16 vCPUs (AMD EPYC), summing to 20 min.", "r²SCAN relaxation, 9 runs (spin-polarised): from 8 s (13 atoms, 75 k-points, 2 steps) to 3.8 min (104 atoms, 8 k-points, 7 steps) on 16 vCPUs, summing to 6.2 min.", "r²SCAN relaxation (13 atoms, 120 k-points, spin-polarised, 2 steps): 3 s on one H100 GPU.", "r²SCAN relaxation (13 atoms, 60 k-points, spin-polarised, 7 steps): 38 s on 4 vCPUs (Intel Xeon 6975P-C).", "r²SCAN single point with band energies, 8 runs (spin-polarised): from 31 s (26 atoms, 140 k-points, bands at 38 k-points) to 13 min (104 atoms, 36 k-points, bands at 55 k-points) on 16 vCPUs (AMD EPYC), summing to 26 min.", "The learned potential PET-MAD, first guess at the structure, which DFT may not use (13 atoms): 19 s on 4 vCPUs (AMD EPYC).", "The learned potential PET-OMat, relaxations of the shaken end members, with the choice of their supercell (104 atoms): 75 s on 4 vCPUs (Intel Xeon).", "icet and the learned potential PET-OMat, search for a special quasirandom structure, and its relaxation to start DFT from (104 atoms): 78 s on 4 vCPUs (Intel Xeon).", "HSE06 single point with band energies (104 atoms, 8 k-points, bands at 1 k-point, spin-polarised): 6.8 min on 32 vCPUs (AMD EPYC).", "Together these used 18 vCPU-hours and 3 s of an H100.", "Its runs, timed or not, include those on its pure end members."]}}